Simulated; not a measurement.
{"formula": "La2NbPt3Si4", "space_group": "P-4m2", "property": "plasma frequency and Fermi velocity", "method": {"name": "r²SCAN", "program": "The DFT code and BoltzTraP2 26.3.1", "known_error": "In our tests on 28 metals, its plasma frequencies missed the measured ones by 13% in the median and were mostly too high, most of all in the magnets Fe and FeSn, at 1.7 and 2.6 times the measured."}, "notes": ["BoltzTraP2 interpolated the bands from 156 irreducible k-points. The sums over the Fermi surface are at 300 K, without spin–orbit coupling. The plasma frequency is Drude's, unscreened. All electrons are taken to have one mean free path λ, which isn't calculated. Correlations that make electrons heavier are left out.", "These are the figures of the magnetic order that is given, and can change much with that order."], "caution": "The crystal's structure or ground state is in some doubt; see the notes after the results.", "structure": {"cell": {"a": 4.273, "c": 10.299}, "sites": [["La", "2g", 0, 0.5, 0.2623], ["Nb", "1a", 0, 0, 0], ["Pt", "1b", 0.5, 0.5, 0], ["Pt", "2g", 0, 0.5, 0.6152], ["Si", "1c", 0.5, 0.5, 0.5], ["Si", "1d", 0, 0, 0.5], ["Si", "2g", 0, 0.5, 0.8596]], "relaxed_in": "r²SCAN", "starting_structure": "a calculated one from the Alexandria database"}, "values": {"plasma_frequency_eV": 3.11, "rms_fermi_velocity_1e5_m_per_s": 4.53, "resistivity_times_mean_free_path_1e-16_ohm_m2": 27.2, "lowest_plasma_frequency_eV": 1.05, "highest_plasma_frequency_eV": 3.74, "resistivity_times_mean_free_path_along_best_axis_1e-16_ohm_m2": 19.1, "resistivity_times_mean_free_path_along_worst_axis_1e-16_ohm_m2": 180}, "ground_state": {"method": "r²SCAN", "program": "dft", "energy_above_hull_meV_per_atom": 47, "magnetic_order": "antiferromagnetic", "kind_of_order_is_decided_in_this_method": false}, "notes_on_the_results": {"notes": ["The plasma frequency is 3.74 eV in the ab plane and 1.05 along c, with a root mean square of 3.11. On their own k-mesh, these sums have 0.34 states per eV and atom at the Fermi level.", "The resistivity times λ is 19.1 × 10⁻¹⁶ Ω m² in the ab plane and 180 along c, with a harmonic mean of 27.2.", "The remaining notes are on the crystal's structure and ground state.", "The magnetic order is undecided, since the lowest states are too close to rank with confidence. Only some starts reach its moments, and DFT often gives such a metal moments that the real one lacks, so this one's may not be real."]}, "run_times": {"this_property": ["r²SCAN single point with band energies, 5 runs (20 atoms, 256 k-points, spin-polarised): from 50 s (bands at 40 k-points) to 3.9 min (bands at 320 k-points) on 16 vCPUs (AMD EPYC), summing to 11 min.", "BoltzTraP2, band interpolation and Boltzmann transport, 3 runs (20 atoms, 24 bands): from 4 s (40 irreducible k-points) to 5 s (156 irreducible k-points) on 4 vCPUs (AMD EPYC), summing to 14 s.", "Together these used 2.9 vCPU-hours."]}}